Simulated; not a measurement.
{"formula": "Zr5Rh", "space_group": "C2/m", "property": "relaxed structure and formation energy", "method": {"name": "r²SCAN", "program": "dft", "known_error": "On alloys and other crystals with few anions or none in our tests, it missed measured formation enthalpies by 0.05 eV per atom and volumes by 1.5% on average. Its competing phases and elements may have used any of our builds. Put on one zero, their energies agreed within 0.13 meV per atom in nine of ten, but about one magnetic run in fifty ended in another state."}, "notes": ["A learned potential took the relaxation's first steps, and DFT finished it. No distortion of lower symmetry was looked for, except any that an order of spins or orbitals brings, so the crystal may be unstable against one.", "The hull is built from a list of measured and predicted phases of these elements, in the same method. Most of those were relaxed by a learned potential and then loosely by DFT, which in a few left the potential's cell as it was.", "In our tests the cohesive energies of 22 transition metals missed by 0.4 eV per atom on average, and a compound carries its elements' errors in proportion.", "The states at the Fermi level are averaged over about 0.1 eV.", "A label such as Zr1 counts that element's sites, in the structure's order.", "The formation energy is relative to ω-Zr (lower in r²SCAN than its usual form) and fcc Rh."], "values": {"formation_energy_eV_per_atom": -0.258, "energy_above_hull_meV_per_atom": 37, "cohesive_energy_eV_per_atom": 5.91, "band_gap_eV": 0.0, "states_at_fermi_level_per_eV_per_atom": 1.12, "unenhanced_sommerfeld_coefficient_mJ_per_K2_per_mol_of_atoms": 2.64, "density_g_per_cm3": 7.29, "volume_Å3_per_atom": 21.22, "magnetic_order": "none", "dimensions_of_bonding": 3, "is_polar": false, "nearest_neighbours_Å": {"Zr–Rh": 2.76, "Zr–Zr": 3.05}, "neighbours": {"Zr1": "12 Zr at 3.07 to 3.40 Å", "Zr2": "2 Rh at 2.97 Å and 11 Zr at 3.14 to 3.40 Å", "Zr3": "2 Rh at 2.76 Å (75° apart) and 10 Zr at 3.05 to 3.35 Å", "Rh": "8 Zr (4 at 2.76 and 4 at 2.97 Å)"}, "shortest_distances_of_other_pairs_Å": {"Rh–Rh": 3.35}, "lowest_mixture_of_other_formulas": [{"formula": "Zr7Rh3", "space_group": "P6_3mc", "share_of_atoms": 0.556, "formation_energy_eV_per_atom": -0.532, "structure_is_from": "Alexandria"}, {"formula": "Zr", "share_of_atoms": 0.444}], "energy_above_that_mixture_meV_per_atom": 37}, "structure": {"cell": {"a": 10.956, "b": 3.352, "c": 7.365, "beta": 109.65}, "sites": [["Zr", "2a", 0, 0, 0], ["Zr", "4i", 0.3288, 0, 0.1841], ["Zr", "4i", 0.3548, 0, 0.6442], ["Rh", "2c", 0, 0, 0.5]], "relaxed_in": "r²SCAN", "before_relaxation": {"source": "a calculated one from the Alexandria database", "space_group": "C2/m", "cell": {"a": 10.962, "b": 3.368, "c": 7.332, "beta": 109.66}, "sites": [["Zr", "2a", 0, 0, 0], ["Zr", "4i", 0.331, 0, 0.1842], ["Zr", "4i", 0.3513, 0, 0.6482], ["Rh", "2c", 0, 0, 0.5]]}}, "notes_on_the_results": {"notes": ["Another structure of this formula, one from Alexandria in space group P4/mmm, lies 6 meV per atom below the crystal. That structure has a formation energy of −0.264 eV per atom and 21.3 Å³ per atom, and is listed with 6 atoms in its primitive cell. On its own mesh of k-points, that structure's gap is zero in r²SCAN.", "No lower state came from starting with parallel or opposed spins."]}, "run_times": {"relaxation_and_ground_state": ["The learned potential PET-MAD, first guess at the structure, which DFT may not use (6 atoms): 10 s on 4 vCPUs (Intel Xeon).", "r²SCAN single point, 17 runs (6 atoms): from 7 s (100 k-points, spin-polarised) to 32 s (800 k-points) on 4 vCPUs, summing to 5.8 min.", "r²SCAN single point (12 atoms, 144 k-points, spin-polarised, light settings): 5 s on 16 vCPUs (AMD EPYC).", "r²SCAN relaxation (6 atoms, 288 k-points, 6 steps): 9 s on 16 vCPUs (AMD EPYC).", "r²SCAN single point with band energies (6 atoms, 392 k-points, bands at 451 k-points): 19 s on 16 vCPUs (Intel Xeon).", "Together these used 33 vCPU-minutes."]}}